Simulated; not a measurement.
{"material": "amorphous Al₄₉Zr₂₀K₁₇B₁₄ oxide", "nominal_atomic_percent": {"Al": 20.16, "B": 5.76, "K": 7.0, "O": 58.85, "Zr": 8.23}, "how_its_cells_were_made": "The learned potential PET-MAD-S 1.6 cooled 6 melts of about 100 atoms (starting temperature 3500 to 4500 K) at 96 to 120 K/ps, with its pressure corrected to DFT's, to 45% of their starting temperature, and then to 300 K in a few ps. VASP, in r²SCAN+rVV10 without spin, then relaxed each glass's atoms and volume at 0 K. Springs kept the hot anions from pairing. So fast a quench leaves more disorder than a real glass has, and the composition may really crystallise or unmix.", "cell": "Number 4 of 6. One cell's values scatter about the glass's.", "atoms_in_the_cell": {"Al": 21, "B": 6, "K": 7, "O": 60, "Zr": 8}, "structure": {"method": "A learned potential's quench, last relaxed in r²SCAN+rVV10 by our DFT code.", "cubic_cell_side_angstrom": 11.108, "positions_angstrom": {"Al": [[3.92, 3.26, 7.14], [2.63, 2.34, 1.1], [4.74, 0.31, 7.66], [10.77, 10.77, 7.22], [1.45, 0.56, 3.21], [5.59, 5.36, 7.64], [7.82, 10.16, 8.0], [9.51, 10.9, 2.82], [7.93, 6.97, 7.22], [8.89, 4.27, 7.46], [6.08, 2.08, 5.2], [8.83, 9.29, 5.47], [8.18, 8.33, 9.69], [9.23, 1.73, 6.38], [9.67, 5.97, 10.09], [10.8, 6.63, 4.63], [1.78, 1.39, 6.35], [10.77, 1.85, 1.2], [0.37, 9.16, 4.85], [5.29, 2.84, 2.87], [1.53, 8.43, 2.63]], "B": [[6.73, 0.26, 3.05], [1.41, 5.93, 0.42], [4.04, 2.28, 9.62], [10.6, 4.09, 5.04], [5.52, 6.28, 10.39], [7.08, 9.01, 3.15]], "K": [[7.42, 5.2, 4.26], [4.05, 10.08, 4.31], [0.32, 2.54, 9.2], [2.51, 4.08, 4.34], [6.17, 10.8, 11.03], [4.33, 5.79, 1.98], [1.74, 5.61, 7.87]], "O": [[8.33, 6.77, 8.96], [10.8, 0.65, 11.08], [7.43, 9.11, 4.44], [0.2, 5.65, 10.91], [6.96, 4.24, 7.76], [2.25, 2.94, 6.98], [6.67, 3.59, 2.13], [4.25, 4.87, 6.69], [1.42, 9.94, 3.59], [0.27, 10.53, 8.8], [7.7, 1.82, 5.54], [0.22, 8.38, 1.49], [3.05, 2.42, 10.5], [4.55, 3.33, 8.84], [5.1, 7.36, 0.03], [6.29, 5.29, 10.91], [9.07, 10.87, 6.75], [5.74, 1.14, 3.54], [3.84, 3.18, 2.03], [9.96, 10.13, 4.32], [7.98, 0.65, 2.9], [1.47, 8.99, 10.24], [11.1, 1.26, 6.65], [9.51, 3.08, 1.07], [6.18, 6.88, 6.91], [3.93, 9.46, 9.48], [9.98, 6.31, 3.07], [4.7, 1.1, 9.31], [1.46, 5.64, 1.77], [9.55, 7.83, 10.73], [3.1, 8.41, 1.9], [6.67, 0.36, 8.02], [7.46, 7.96, 2.36], [10.65, 3.77, 3.7], [2.84, 0.29, 7.42], [5.34, 3.47, 4.48], [2.48, 6.39, 10.84], [10.85, 0.93, 2.69], [0.83, 9.71, 6.46], [8.12, 8.7, 7.0], [8.74, 5.71, 6.41], [6.65, 8.95, 9.11], [5.02, 1.86, 6.65], [8.92, 9.92, 9.44], [5.07, 6.26, 9.08], [9.84, 3.43, 5.97], [1.1, 7.6, 4.14], [8.71, 2.41, 7.96], [2.95, 7.97, 7.62], [2.07, 1.29, 4.65], [8.98, 5.61, 0.71], [7.09, 2.4, 10.45], [2.41, 0.77, 1.79], [0.24, 5.19, 5.44], [9.82, 4.68, 8.93], [9.29, 9.82, 1.43], [10.1, 8.0, 5.44], [0.96, 3.04, 1.21], [6.29, 10.09, 2.65], [4.99, 9.88, 6.83]], "Zr": [[2.13, 9.63, 8.32], [7.62, 3.92, 0.51], [3.24, 8.23, 11.05], [9.37, 7.71, 1.67], [10.7, 9.87, 10.71], [6.72, 2.32, 8.55], [10.71, 4.65, 1.84], [4.97, 8.29, 7.97]]}}, "density": {"method": "The volume that VASP's r²SCAN+rVV10 gave after the learned potential's quench.", "known_error": "It was 4% from the measured density (root mean square) in 45 oxide glasses and dense films.", "g_per_cm3": 3.14}, "thermal_conductivity": {"method": "Calculated by the harmonic theory of Allen and Feldman, in r²SCAN+rVV10 without spin, by our plane-wave PAW DFT code. That relaxed the cell's atoms again at its volume, to 0.003 eV/Å, and found its force constants by perturbation theory, at 500 eV and Γ. They were interpolated to 4×4×4 wavevectors, with the long-ranged forces of the Born charges. A mode's diffusivity sums its couplings to the others by the heat flux, and we gave that sum's delta function a Gaussian's standard deviation of 1.3 meV, which is four spacings of the lower half of the modes. The modes have Bose–Einstein statistics, and the structure is frozen at every temperature. Anharmonicity, the long free paths of sound waves, any electrons' heat and a film's interfaces are left out.", "known_error": "It usually reads low, and it failed its check on films. For about 55 bulk oxide glasses at room temperature, it gave a median 0.8 of the measured value, and 0.65 to 1.1 for eight in ten. About a quarter of those were measured as diffusivities, which we multiplied by our own heat capacities. For 19 oxide and nitride films the median was 0.8 too, but that range was 0.5 to 1.6, and it predicted the changes between one laboratory's films no better than assuming none. In–Zn and In–Ga–Zn oxides read 0.45 to 0.75, and no oxide of Hf or Zr could be checked. Other temperatures are nearly unchecked, and the cold values can be much lower still, as Si₃N₄'s was at 100 K.", "at_300_k_w_per_m_k": 0.808, "along_x_y_and_z_at_300_k_w_per_m_k": [0.78, 0.805, 0.838], "by_temperature_w_per_m_k": {"100 K": 0.416, "150 K": 0.57, "200 K": 0.677, "250 K": 0.753, "300 K": 0.808, "400 K": 0.878, "500 K": 0.919, "600 K": 0.945}}, "dielectric_response": {"method": "Perturbation theory in r²SCAN+rVV10 by our DFT code, on a shifted 2×2×2 mesh, with the ions' part from the harmonic modes at Γ. One soft mode can dominate that part in a cell.", "known_error": "These weren't themselves checked against measurements. In 356 oxide cells both constants were a median 2% above those of a method in VASP, whose static constant erred by about 25% against measured oxides. That one was 1.6 to 1.8 times too high for five of nine films with much La or Zr, and only 0.4 to 0.6 of the four highest measured constants, those of Nb₂O₅, SrTa₂O₆, LaLuO₃ and a bismuth borate.", "electronic_dielectric_constant": 2.84, "static_dielectric_constant": 10.8, "mean_born_charges_e": {"Al": 2.67, "B": 2.18, "K": 1.23, "O": -1.88, "Zr": 4.38}}, "run_times": ["r²SCAN+rVV10 relaxation, perturbation theory with a field and Allen–Feldman sums in our DFT code (102 atoms): 417 s on 16 vCPUs (AMD EPYC)."]}